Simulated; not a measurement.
{"formula": "Y5Mg24", "space_group": "I-43m", "property": "surface energy and work function", "of": {"face": "(2 1 1)", "terminations": ["Mg, with 4 Mg at 0.56 Å beneath it as cut", "Mg, with 2 Mg at 0.15 Å and 2 Mg at 0.74 Å beneath it as cut"]}, "method": {"name": "r²SCAN on a slab", "program": "dft", "known_error": "In our r²SCAN tests on four faces of Fe and Ni, work functions were 0.25 to 1.0 eV too low, and Fe's mean surface energy matched measurement; other magnets' are untested."}, "notes": ["The slab was started in the crystal's magnetic order, and no other was tried at the face.", "The surface stress is rough: in our test on one face of a metal, it went from 0.8 to 1.9 N/m with the mesh and the thickness.", "The cut parts a slightly buckled plane of atoms, and a face that ends in the whole plane can have very different values.", "The cut breaks 28.4 Mg–Mg (2.87 to 3.42 Å), 14.8 Y–Mg (3.23 to 3.65 Å) and 0.6 Y–Y (3.66 Å) bonds per nm², for the two new faces together.", "The slab's two sides differ, so its energy and stress are their means, and any pair of numbers is in the order of the terminations.", "The slab is bare and stoichiometric. A learned potential (PET-OMat) chose its cut and starting positions, from which r²SCAN relaxed it, with its middle held. A reconstruction may have been missed, and no other thickness was tried."], "caution": "The crystal's structure or ground state is in some doubt; see the notes after the results.", "values": {"mean_surface_energy_J_per_m2": 0.91, "work_function_eV": [3.54, 3.57], "mean_tensile_surface_stress_averaged_over_directions_N_per_m": 0.6, "outer_atoms_move_out_from_slab_middle_A": [{"Mg": -0.1}, {"Mg": -0.44}]}, "structure": {"cell": {"a": 11.255}, "sites": [["Y", "2a", 0, 0, 0], ["Y", "8c", 0.1876, 0.1876, 0.1876], ["Mg", "24g", 0.09, 0.09, 0.7189], ["Mg", "24g", 0.1438, 0.1438, 0.4683]], "relaxed_in": "r²SCAN", "starting_structure": "a calculated one from the Materials Project", "slab": {"atoms": 87, "thickness_A": 13.8, "surface_cell": {"a": 9.75, "b": 15.92, "gamma": 90.0}}}, "ground_state": {"method": "r²SCAN", "program": "dft", "energy_above_hull_meV_per_atom": 10, "magnetic_order": "ferromagnetic", "kind_of_order_is_decided_in_this_method": false}, "notes_on_the_results": {"notes": ["Another cut of this face gives 0.94 J/m², as the mean of its two sides.", "The remaining notes are on the crystal's structure and ground state.", "The magnetic order is undecided, since the lowest states are too close to rank with confidence. DFT often gives a metal weak moments that the real one lacks, so this one's may not be real."]}, "run_times": {"this_property": ["The learned potential PET-OMat, first guess at the structure, which DFT may not use (29 atoms): 8 s on 4 vCPUs (AMD EPYC).", "The learned potential PET-OMat, screening and relaxations of candidate slabs, 4 runs: from 72 s (at most 96 atoms, 1 face) to 2.1 min (at most 96 atoms, 4 faces) on 16 vCPUs (AMD EPYC), summing to 6.9 min.", "r²SCAN relaxation in a fixed cell, 4 runs (spin-polarised, cell with vacuum): from 6.1 min (58 atoms, 16 k-points, 4 steps) to 38 min (87 atoms, 12 k-points, 4 steps) on 16 vCPUs (Intel Xeon), summing to 63 min.", "r²SCAN relaxation in a fixed cell, 2 runs (spin-polarised, cell with vacuum): 12 s (58 atoms, 16 k-points, 4 steps) and 27 s (87 atoms, 12 k-points, 5 steps) on one H100 GPU.", "r²SCAN single point, 7 runs (spin-polarised): from 6.2 min (58 atoms, 25 k-points, cell with vacuum) to 34 min (87 atoms, 24 k-points, cell with vacuum) on 16 vCPUs, summing to 94 min.", "r²SCAN single point, 2 runs (spin-polarised): 10 s (58 atoms, 25 k-points, cell with vacuum) and 23 s (29 atoms, 360 k-points) on one H100 GPU.", "Together these used 44 vCPU-hours and 71 s of an H100.", "These runs were for 6 cuts of its faces together."]}}